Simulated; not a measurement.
{"title": "HF replacing OH on (*O)₃Si(OH), with NH₃ as the proton's relay, on α-quartz SiO₂(10-10) with 7.6 vicinal silanols per nm²", "sort": "exchange of an end group", "process": "chemical etching, by neutral molecules or atoms in a vacuum, with no ions, light or solvent", "equation": "(*O)₃Si(OH) + HF(g) + NH₃(g) → (*O)₃SiF + H₂O(g) + NH₃(g)", "notation": "A star marks an atom that is bound to the rest of the solid, a dot a dangling bond, and (g) one molecule or atom in the gas.", "surface": "α-quartz SiO₂(10-10) with 7.6 vicinal silanols per nm².", "molecules": ["HF, hydrogen fluoride", "NH₃, ammonia"], "series": [{"series": "A molecule breaks one of a surface atom's bonds (the etchant: HF; the surface: α-quartz SiO₂(10-10) with 7.6 vicinal silanols per nm²; the site: 1; the bond: to OH; the atom's end groups: (OH); the atom's bonds to the solid: 3)", "what_changes": "the proton's relay", "here": "NH₃"}, {"series": "A molecule breaks one of a surface atom's bonds (the etchant: HF; the proton's relay: NH₃; the atom's end groups: (OH); the atom's bonds to the solid: 3; the kind of bond: an end group's)", "what_changes": "the surface and its site", "here": "α-quartz SiO₂(10-10) with 7.6 vicinal silanols per nm²; site 1; (*O)₃Si(OH); bond to OH"}], "method": {"slab": "The slab was cut from the bulk crystal, with six planes of Si. Its lowest layers are held at the bulk's places, and their cut bonds are capped with OH. Its top was annealed with the learned potential PET-MAD-S 1.6, and r²SCAN+rVV10 then chose among several forms. For this record DFT relaxed all but the 50 held atoms of the slab's 120 (Si₃₀H₂₀O₇₀), in a periodic cell of 11.12 by 11.80 Å at 85° (1.31 nm²) that is 27.5 Å high. The cell's sides and the held atoms' places were set beforehand, with our DFT code, another plane-wave PAW code.", "dft": "Plane-wave PAW DFT in VASP 6.6.1, with a cutoff of 500 eV, the Γ point alone, Gaussian smearing of 0.01 eV and a dipole correction. Each gas is one molecule in a box, at the same cutoff. The PAW datasets are VASP's F_GW_new, H_GW, N_GW_new, O_GW_new and Si, whose projectors are applied in real space on slabs. Structures were converged on r²SCAN+rVV10's own forces, to 0.03 eV/Å unless a doubt says otherwise, by our optimiser, in which a learned potential only chooses the next point. A few later relaxations took BFGS steps instead. Each energy is then a single point from a fresh start, with its total moment held at a whole number. Where a closed shell on a slab had orbitals that polarise easily, or a narrow gap, a start with opposed moments was tried too, and a triplet if that won, if the gap was narrow or, in r²SCAN+rVV10, if one atom had filled and empty levels close together. A molecule with a small gap was tried at other total moments. Other methods began from r²SCAN+rVV10's moments, and on a slab kept an open shell's total. The lowest state is given, and that search can miss a lower one. The values in HSE06-D3(BJ), rev-vdW-DF2 and RPBE are such single points on r²SCAN+rVV10's structures, and not those methods' own minima or saddles. RPBE has no dispersion term, so can put a state that dispersion binds, as it does a large adsorbed molecule, far too high. Short launches in RPBE start each run, seed its spins, and print the charges of r²SCAN+rVV10's orbitals, which they then hold still. Their energies and forces, of which VASP can warn, aren't used. HSE06's exact exchange is on VASP's coarser grid (PRECFOCK = Fast), which by an estimate puts about 1% of such cases off by 0.02 to 0.05 eV, or over 10% of a small value.", "search": "Paths were searched with the potential PET-MAD (PET-MAD-S 1.6, learned from r²SCAN without spin), with D3(BJ) added. From 1 choice of reacting atoms it relaxed 167 poses with the bonds half made, tried to climb from 17 of them to saddles, and drove the bonds from 16 other starts, and found 18 paths, repeats included. 5 of the lowest paths were then tried in DFT. The record gives one that runs downhill from the gas if there is one, and otherwise the lowest, preferring those without side reactions. Each saddle has a negative curvature in DFT, and was followed down on both sides. A lower path, or another reaction altogether, may exist. Any barrier between the gas and the path's start wasn't searched for in DFT. Beside those counts, a second search from 31 new starts, with another learned potential, offered DFT two further paths. The lowest product was also sought by a second search, from new starts. Adsorbed forms were then sought again, by 234 relaxations on PET-MAD, this time also keeping those in which a proton passes to a base. DFT relaxed 3 of the new forms, which gave the adsorbed complex.", "clusters": "A value “on a cluster” is the slab's in HSE06-D3(BJ), plus the named method's less HSE06-D3(BJ)'s on H8FNO4Si, which is cut from each structure around the reacting atoms, with H on its 3 cut bonds. A gas is its own cluster. Those runs are PySCF's, all-electron and scalar-relativistic (X2C), with density fitting and no counterpoise correction. The functionals are in x2c-TZVPPall with added diffuse functions, and the VV10 and rVV10 terms are evaluated on densities that were converged without them. CCSD(T) is on restricted Hartree–Fock orbitals in x2c-TZVPPall, with a frozen core, and without the empty natural orbitals that MP2 and HSE06 hardly fill. MP2 adds those orbitals and the step to x2c-QZVPPall with diffuse functions, without extrapolating. Whatever the cluster leaves out, such as most of a molecule's binding by dispersion, stays the hybrid's. In six steps of deposition, ωB97M-V's values on a cluster lay a mean 0.07 eV (6%) from its values on the whole slab in our DFT code, mostly binding more, and 0.19 eV (25%) for one adsorption.", "zero_point_terms": "They are harmonic, from the vibrations of 12 atoms at and around the reacting bonds, with all the others held. DFT's are from central differences of 0.03 Å, which soften the turning of an X–H, so that a free H₂'s or HF's reads up to about 200i cm⁻¹. "}, "known_errors": ["Where 17 saddles from the same search were set against experiments, mostly for small molecules on silicon and metals, r²SCAN+rVV10's energy from the gas was off by 0.38 eV on average (70% of their mean size), and too low in 16. Against seven measured activation energies of eliminations from silanes, halodisilanes and germanes in the gas, r²SCAN+rVV10 with zero-point terms was off by 0.18 eV on average (8%), and missed our mark on the changes between like reactions (0.28 eV off, or about 100% of their mean size). On those molecules ωB97M-V (7%) and CCSD(T) (5%) met our marks. The highest step of one atom's removal didn't predict the measured activation energies of eight whole etches of Si and SiO₂, and missed our mark. Three of those, all by halogens or their atoms, had a stage for which no path to a stable product was found, and the other five were off by 0.8 eV on average (about 80%). These checks, and any counts of repeated searches, are from calculations in our DFT code, another code. The quickest 26 of 28 steps that were searched afresh in both codes had the same sort of outcome, though in one a search found only a part of the path. Their r²SCAN+rVV10 barriers and other energies differed by a mean 0.018 eV (under 2%), and by at most 0.05 eV but for two reaction energies (0.13 and 0.28 eV), whose searches probably found different products. The other 2 weren't compared.", "In a random 44 steps with a whole barrier, a harder search from another seed moved that by a mean 0.04 eV (3%), and lowered no highest saddle by over 0.05 eV, but in two it found only a barrier 0.3 or 0.5 eV (5 or 48%) higher. Of eight with a partial or stray path, it lowered one by 1.05 eV (75% of those barriers' mean). Of 11 with no barrier, it gave a saddle in one. ", "Energies are electronic ones, extrapolated to no smearing, with no zero-point, thermal or entropy terms and no spin–orbit coupling. They hold for this slab and coverage, and the slab's size wasn't varied for this case.", "A lower adsorbed form may still lie nearby. "], "doubts": ["Some of these results are doubtful; see the notes after them."], "reacting_bonds": {"mechanism_searched": "The reacting Si atom gains F, and the O atom from which it parts gains H. The proton goes by way of NH₃, which takes it and gives up one of its own.", "site_and_mechanism": "by a relay", "bonds_to_form": ["Si71–F121", "N123–H122", "O111–H124"], "bonds_to_break": ["F121–H122", "N123–H124", "Si71–O111"]}, "outcome": "One saddle was found on the path. The step's largest rise is from the adsorbed complex to the products apart.", "values": [{"quantity": "barrier, for a later part of the step", "definition": "The energy of the saddle less that of the adsorbed complex. The path itself starts 1.07 eV above the latter, and no barrier between those two was calculated.", "eV": {"r²SCAN+rVV10": 1.15, "CCSD(T) on a cluster": 1.23, "HSE06-D3(BJ)": 1.28, "rev-vdW-DF2": 1.26, "RPBE": 1.54, "ωB97M-V on a cluster": 1.22}, "agreement": "The slab's 3 methods with dispersion span 0.13 eV, or 11% of r²SCAN+rVV10's value.", "zero_point_term_to_add_eV": {"r²SCAN+rVV10": -0.08}}, {"quantity": "saddle's energy from the gas, for a later part of the step", "definition": "The energy of the saddle less that of the reactants apart. It's negative where the saddle lies below the gas's level.", "eV": {"r²SCAN+rVV10": -0.69, "CCSD(T) on a cluster": -0.29, "HSE06-D3(BJ)": -0.43, "rev-vdW-DF2": -0.5, "RPBE": 0.57, "ωB97M-V on a cluster": -0.41}, "agreement": "The slab's 3 methods with dispersion agree on the sign, and span 0.26 eV, or 38% of r²SCAN+rVV10's value. RPBE, without dispersion, has the opposite sign to r²SCAN+rVV10.", "zero_point_term_to_add_eV": {"r²SCAN+rVV10": 0.16}}, {"quantity": "reverse barrier, for a part of the step", "definition": "The energy of the saddle less that of the path's end.", "eV": {"r²SCAN+rVV10": 0.59, "CCSD(T) on a cluster": 0.82, "HSE06-D3(BJ)": 0.72, "rev-vdW-DF2": 0.64, "RPBE": 1.2, "ωB97M-V on a cluster": 0.72}, "agreement": "The slab's 3 methods with dispersion span 0.13 eV, or 22% of r²SCAN+rVV10's value.", "zero_point_term_to_add_eV": {"r²SCAN+rVV10": -0.03}}, {"quantity": "largest rise", "definition": "Each method's own largest rise from one state to a later one, between the reactants and the products, among the states that it calculated. In r²SCAN+rVV10 it's from the adsorbed complex to the products apart. In r²SCAN+rVV10 its surface after the step lies 0.16 eV above the lowest product found, so a better way to the gas may need up to that much less.", "eV": {"r²SCAN+rVV10": 1.86, "CCSD(T) on a cluster": 1.56, "HSE06-D3(BJ)": 1.78, "rev-vdW-DF2": 1.84, "RPBE": 1.54, "ωB97M-V on a cluster": 1.67}, "agreement": "The slab's 3 methods with dispersion span 0.08 eV, or 4% of r²SCAN+rVV10's value.", "zero_point_term_to_add_eV": {"r²SCAN+rVV10": -0.24}}, {"quantity": "adsorption energy", "definition": "The energy of the adsorbed complex less that of the reactants apart. It's negative where the gas binds, and includes a proton's move to a base. Only places near the reacting sites were searched.", "eV": {"r²SCAN+rVV10": -1.83, "CCSD(T) on a cluster": -1.53, "HSE06-D3(BJ)": -1.72, "rev-vdW-DF2": -1.76, "RPBE": -0.97, "ωB97M-V on a cluster": -1.62}, "agreement": "The slab's 3 methods with dispersion agree on the sign, and span 0.11 eV, or 6% of r²SCAN+rVV10's value. RPBE, without dispersion, has the same sign as r²SCAN+rVV10.", "zero_point_term_to_add_eV": {"r²SCAN+rVV10": 0.24}}, {"quantity": "reaction energy", "definition": "The energy of the products apart less that of the reactants apart. It's negative where the step releases energy. The surface after was relaxed from this path's end, and may not be in its lowest form.", "eV": {"r²SCAN+rVV10": 0.03, "CCSD(T) on a cluster": 0.04, "HSE06-D3(BJ)": 0.06, "rev-vdW-DF2": 0.08, "RPBE": -0.05, "ωB97M-V on a cluster": 0.05}, "agreement": "The slab's 3 methods with dispersion agree on the sign, and span 0.05 eV.", "zero_point_term_to_add_eV": {"r²SCAN+rVV10": 0.0}}, {"quantity": "reaction energy to the lowest product found", "definition": "The same equation's energy, to the lowest product found, which was built from another halogen's product of this step, and relaxed by DFT. No path to that product was calculated. This case's series take this value. Its route or site: by a relay. In it Si71 is bonded to F121, O77, O56 and O65; F121 is bonded to Si71.", "eV": {"r²SCAN+rVV10": -0.14, "HSE06-D3(BJ)": -0.09, "rev-vdW-DF2": -0.07, "RPBE": -0.18}, "agreement": "The slab's 3 methods with dispersion agree on the sign, and span 0.07 eV, or 50% of r²SCAN+rVV10's value. RPBE, without dispersion, has the same sign as r²SCAN+rVV10."}, {"quantity": "reaction energy before anything leaves", "definition": "The energy of the path's end less that of the reactants apart.", "eV": {"r²SCAN+rVV10": -1.28, "CCSD(T) on a cluster": -1.12, "HSE06-D3(BJ)": -1.15, "rev-vdW-DF2": -1.14, "RPBE": -0.63, "ωB97M-V on a cluster": -1.13}, "agreement": "The slab's 3 methods with dispersion agree on the sign, and span 0.14 eV, or 11% of r²SCAN+rVV10's value. RPBE, without dispersion, has the same sign as r²SCAN+rVV10.", "zero_point_term_to_add_eV": {"r²SCAN+rVV10": 0.19}}, {"quantity": "desorption energy of what leaves", "definition": "The energy of the products apart less that of the path's end. It includes the surface's relaxation afterwards, and no barrier to it was searched for. In r²SCAN+rVV10 its surface after the step lies 0.16 eV above the lowest product found, so a better way to the gas may need up to that much less.", "eV": {"r²SCAN+rVV10": 1.3, "CCSD(T) on a cluster": 1.15, "HSE06-D3(BJ)": 1.21, "rev-vdW-DF2": 1.22, "RPBE": 0.58, "ωB97M-V on a cluster": 1.18}, "agreement": "The slab's 3 methods with dispersion agree on the sign, and span 0.09 eV, or 7% of r²SCAN+rVV10's value. RPBE, without dispersion, has the same sign as r²SCAN+rVV10.", "zero_point_term_to_add_eV": {"r²SCAN+rVV10": -0.2}}], "notes": ["In the adsorbed complex a proton is already shared or has passed to a base, and no other bond has changed. That is the lowest state found before the highest saddle.", "No rate is given, since the barrier or the vibrations that were calculated don't support one."], "states": {"about": "All of these are r²SCAN+rVV10's, unless a key names another method. An atom's number is its place in the cell, and a bonded neighbour is any atom within about 1.3 times the sum of the covalent radii, which at a saddle can be a mere contact. Energies count from the surface before the step, with any arriving gas far away. An imaginary wavenumber is from DFT's curvature along a direction that the optimiser's model gave, so its size is roughly a lower limit. Stiff vibrations are the harmonic ones above 1300 cm⁻¹, of the atoms around the reacting bonds alone. A slab's gap and edges are those of the whole thin slab at its k-points, surface states and underside included, so they aren't the material's own. Where a molecule has no bound empty level, its LUMO is a state of its box. The dipole is the whole cell's, and is positive where its positive end is on top. Bader's charges are from VASP's smooth valence density, in basins that critic2 found, and in tests lay up to 0.23 e from those of our DFT code (about 6% of Si's, and 10% of H's). ", "in_order": [{"state": "the surface before the step", "is": "a minimum", "lengths_Å": {"Si71–O111": 1.62}, "stiff_vibrations_per_cm": [3408], "bonded_neighbours_Å": {"Si71": "O77 1.61, O111 1.62, O56 1.62, O65 1.63", "O111": "H116 0.98, Si71 1.62"}, "bader_charges_e": {"Si71": 3.24, "O111": -1.51}, "gap_eV": {"r²SCAN+rVV10": 6.44, "HSE06-D3(BJ)": 7.55}, "band_edges_from_the_vacuum_eV": {"r²SCAN+rVV10": {"highest_filled": -8.5, "lowest_empty": -2.06}, "HSE06-D3(BJ)": {"highest_filled": -9.41, "lowest_empty": -1.87}}, "dipole_e_Å": -0.24}, {"state": "the first arriving gas", "is": "a molecule of HF", "lengths_Å": {"F121–H122": 0.92}, "stiff_vibrations_per_cm": [4055], "bonded_neighbours_Å": {"F121": "H122 0.92", "H122": "F121 0.92"}, "bader_charges_e": {"F121": -0.77, "H122": 0.77}, "homo_lumo_gap_eV": {"r²SCAN+rVV10": 9.72, "HSE06-D3(BJ)": 10.73}}, {"state": "the second arriving gas", "is": "a molecule of NH₃", "lengths_Å": {"N123–H124": 1.01}, "stiff_vibrations_per_cm": [1663, 1665, 3449, 3570, 3574], "bonded_neighbours_Å": {"N123": "H125 1.01, H124 1.01, H126 1.01", "H124": "N123 1.01"}, "bader_charges_e": {"N123": -1.23, "H124": 0.41}, "homo_lumo_gap_eV": {"r²SCAN+rVV10": 6.21, "HSE06-D3(BJ)": 6.75}}, {"state": "the adsorbed complex", "is": "a minimum off the path, the lowest that was found before the step's heavy atoms react, which may lie at another site", "energy_eV": -1.83, "lengths_Å": {"N123–H122": 1.09, "F121–H122": 1.42, "N123–H124": 1.03, "F121–H107": 1.49, "F121–H120": 1.5}, "bonded_neighbours_Å": {"H107": "O102 1.01", "H120": "O115 1.01", "F121": "none", "H122": "N123 1.09", "N123": "H126 1.01, H125 1.03, H124 1.03, H122 1.09", "H124": "N123 1.03"}, "bader_charges_e": {"H107": 0.7, "H120": 0.71, "F121": -0.79, "H122": 0.62, "N123": -1.37, "H124": 0.55, "sum over the atoms from the gas": 0.05}, "gap_eV": {"r²SCAN+rVV10": 6.22, "HSE06-D3(BJ)": 7.32}, "dipole_e_Å": 0.32}, {"state": "the path's start", "is": "a minimum", "energy_eV": -0.77, "lengths_Å": {"Si71–F121": 1.66, "N123–H122": 1.02, "O111–H124": 1.6, "F121–H122": 3.13, "N123–H124": 1.08, "Si71–O111": 1.84}}, {"state": "the saddle", "is": "a saddle", "energy_eV": -0.69, "lengths_Å": {"Si71–F121": 1.64, "N123–H122": 1.02, "O111–H124": 1.18, "F121–H122": 3.02, "N123–H124": 1.33, "Si71–O111": 1.97}, "angles_deg": {"H122–F121–Si71": 89, "O111–Si71–F121": 78, "F121–H122–N123": 96, "H124–N123–H122": 108, "N123–H124–O111": 167, "Si71–O111–H124": 104}, "imaginary_wavenumber_per_cm": 263, "stiff_vibrations_per_cm": [1518, 1618, 1674, 1725, 3338, 3503, 3570, 3600], "bonded_neighbours_Å": {"Si71": "O77 1.63, O56 1.65, O65 1.69, O111 1.97, F121 1.64", "O111": "H116 0.97, H124 1.18, Si71 1.97", "F121": "Si71 1.64", "H122": "N123 1.02", "N123": "H125 1.01, H122 1.02, H126 1.03, H124 1.33", "H124": "O111 1.18, N123 1.33"}, "bader_charges_e": {"Si71": 3.27, "O111": -1.36, "F121": -0.86, "H122": 0.46, "N123": -1.26, "H124": 0.61}, "gap_eV": {"r²SCAN+rVV10": 6.22, "HSE06-D3(BJ)": 7.19}, "dipole_e_Å": 0.59}, {"state": "the path's end", "is": "a minimum", "energy_eV": -1.28, "lengths_Å": {"Si71–F121": 1.58, "N123–H122": 1.01, "O111–H124": 1.0, "F121–H122": 2.84, "N123–H124": 1.77, "Si71–O111": 3.86}, "stiff_vibrations_per_cm": [1645, 1656, 1678, 3058, 3428, 3539, 3571, 3727], "bonded_neighbours_Å": {"Si71": "F121 1.58, O77 1.61, O56 1.61, O65 1.62", "O111": "H116 0.97, H124 1.00", "F121": "Si71 1.58", "H122": "N123 1.01", "N123": "H125 1.01, H122 1.01, H126 1.02", "H124": "O111 1.00"}, "bader_charges_e": {"Si71": 3.26, "O111": -1.32, "F121": -0.85, "H122": 0.44, "N123": -1.27, "H124": 0.66}, "gap_eV": {"r²SCAN+rVV10": 5.75, "HSE06-D3(BJ)": 6.77}, "dipole_e_Å": 0.03}, {"state": "the surface after the step", "is": "a minimum", "lengths_Å": {"Si71–F121": 1.58}, "bonded_neighbours_Å": {"Si71": "F121 1.58, O77 1.61, O56 1.61, O65 1.61", "F121": "Si71 1.58"}, "bader_charges_e": {"Si71": 3.26, "F121": -0.84}, "gap_eV": {"r²SCAN+rVV10": 6.3, "HSE06-D3(BJ)": 7.42}, "band_edges_from_the_vacuum_eV": {"r²SCAN+rVV10": {"highest_filled": -8.36, "lowest_empty": -2.06}, "HSE06-D3(BJ)": {"highest_filled": -9.29, "lowest_empty": -1.87}}, "dipole_e_Å": -0.24}, {"state": "the first leaving gas", "is": "a molecule of H₂O", "lengths_Å": {"O111–H124": 0.96}, "stiff_vibrations_per_cm": [1635, 3785, 3888], "bonded_neighbours_Å": {"O111": "H116 0.96, H124 0.96", "H124": "O111 0.96"}, "bader_charges_e": {"O111": -1.24, "H124": 0.62}, "homo_lumo_gap_eV": {"r²SCAN+rVV10": 7.19, "HSE06-D3(BJ)": 7.96}}, {"state": "the second leaving gas", "is": "a molecule of NH₃", "lengths_Å": {"N123–H122": 1.01}, "stiff_vibrations_per_cm": [1661, 1662, 3443, 3564, 3565], "bonded_neighbours_Å": {"H122": "N123 1.01", "N123": "H126 1.01, H125 1.01, H122 1.01"}, "bader_charges_e": {"H122": 0.39, "N123": -1.2}, "homo_lumo_gap_eV": {"r²SCAN+rVV10": 6.21, "HSE06-D3(BJ)": 6.76}}]}, "structures": {"about": "Positions in Å of the reacting groups and the atoms that hold them, with the vacuum along +z. The minima and saddles are r²SCAN+rVV10's. The slab is periodic in its plane, so two bonded atoms may be printed a cell apart.", "the path's start": "O56 4.65 10.99 12.53; O65 2.81 9.39 12.96; Si71 4.13 10.07 13.82; O77 5.09 8.74 13.97; O111 5.26 11.00 14.93; H116 4.82 11.83 15.18; F121 3.13 10.19 15.14; H122 5.25 8.28 16.44; N123 5.94 9.02 16.56; H124 5.59 9.90 16.05; H125 6.11 9.19 17.54; H126 6.82 8.71 16.07", "the saddle": "O56 4.65 10.98 12.54; O65 2.78 9.35 12.95; Si71 4.09 10.03 13.77; O77 5.06 8.73 14.00; O111 5.31 11.03 14.96; H116 4.83 11.85 15.18; F121 3.14 10.29 15.08; H122 5.07 8.66 16.74; N123 5.82 9.34 16.71; H124 5.48 10.31 15.88; H125 6.04 9.62 17.66; H126 6.64 8.87 16.31", "the path's end": "O56 4.69 10.96 12.53; O65 2.64 9.31 13.11; Si71 4.05 9.93 13.59; O77 5.08 8.74 13.92; O111 5.87 11.97 16.32; H116 5.02 12.25 15.95; F121 3.78 10.67 14.96; H122 4.89 8.88 16.87; N123 5.76 9.34 17.13; H124 5.70 11.06 16.72; H125 5.93 9.12 18.11; H126 6.49 8.89 16.59"}, "notes_on_the_results": {"doubts": ["The path's start lies 1.07 eV above the adsorbed complex. No path up to it was converged, so a higher saddle may lie there.", "At the path's start F121–H122 parted already. No saddle was located for that, and one may lie higher."]}, "run_times": ["search for the step's paths with the learned potential PET-MAD and D3(BJ) (126 atoms): 5,605 s on 16 vCPUs (AMD EPYC).", "starts for a second search with the learned potential PET-MAD and D3(BJ) (126 atoms): 686 s on 8 vCPUs (AMD EPYC).", "searches for saddles and their ends with a learned potential, and not DFT (126 atoms): 239 s on one shared H100.", "single points on a second search's paths with the learned potential PET-MAD and D3(BJ) (126 atoms): 304 s on 4 vCPUs (AMD EPYC).", "search for the lowest product with the learned potential PET-MAD and D3(BJ), 2 runs (122 to 126 atoms): 371 to 496 s each on 16 vCPUs (AMD EPYC).", "first guesses at the step's saddles with the learned potential PET-MAD and D3(BJ) (122 atoms): 558 s on 16 vCPUs (AMD EPYC).", "relaxations with a learned potential, and not DFT (119 atoms): 20 s on one shared H100.", "checks of the proposed structures with the learned potential PET-MAD and D3(BJ) (122 atoms): 37 s on 8 vCPUs (Intel Xeon).", "search for adsorbed complexes with the learned potential PET-MAD and D3(BJ), 2 runs (126 atoms): 984 to 1,093 s each on 16 vCPUs (AMD EPYC).", "single points of a molecule or a capped cluster in HSE06-D3(BJ), ωB97M-V, r²SCAN+rVV10, in a triple-zeta basis, in PySCF, 9 runs (2 to 15 atoms): 8 to 99 s each on 8 vCPUs (AMD EPYC, Intel Xeon).", "CCSD(T) of a molecule or a capped cluster in a triple-zeta basis, with MP2 in a quadruple-zeta one, in PySCF, 6 runs (2 to 9 atoms): 7 to 53 s each on 8 vCPUs (AMD EPYC, Intel Xeon).", "CCSD(T) of a molecule or a capped cluster in a triple-zeta basis, with MP2 in a quadruple-zeta one, in PySCF, 3 runs (15 atoms): 157 to 202 s each on 16 vCPUs (AMD EPYC, Intel Xeon)."]}